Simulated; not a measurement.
{"formula": "Cu2MgO4", "space_group": "R3m", "property": "phonon spectrum", "method": {"name": "harmonic phonons by finite displacements in r²SCAN", "program": "The DFT code for the forces and phonopy 4.13 for the interpolation, with our own scripts for the force constants and sums", "known_error": "In our tests on crystals that r²SCAN makes magnetic metals, the highest optical frequency at Γ, without any longitudinal shift, was typically 4% from the measured one and at worst 19% (12 crystals), but it gave a stable ferromagnet (hcp Co) a large imaginary mode in two programs."}, "notes": ["The force constants are from frozen waves at 6 distinct wavevectors, on a superlattice that is at least 11 Å across.", "Its magnetic state has less symmetry than its space group, as has any distortion that comes with it, which can split modes, and where it makes two kinds of one named point, the softer is listed.", "The electrons are smeared by 0.15 eV, which weakens any anomaly that comes from the Fermi surface.", "The sums over the modes are given whether or not the crystal survives to each temperature, and leave out anharmonicity, thermal expansion, the electrons' part and the spins' part.", "The k-points can move a metal's low modes far: in our tests a denser mesh raised one by half in one metal, and made a large imaginary one real in another.", "The spectrum is that of this magnetic state, and weak moments that the real metal lacks could hide an instability.", "An instability that the Fermi surface causes between the calculated wavevectors could be missed, as could a weak one to a uniform strain.", "The Debye temperature is that of a Debye spectrum with the same mean frequency, and can lie far from the usual one, which rests on the sound waves.", "The dispersion's lines are in the reciprocal axes of the conventional cell, and run from Γ up to the wave that doubles the primitive cell. A point with * is interpolated, which is least sure for the lowest branches, and can make a real mode imaginary. The moments make some equivalent directions unlike. Each line is only one of those, and its indices don't say which.", "Wavevectors q are in the reciprocal axes of the conventional cell.", "The remaining notes are on the crystal's structure and ground state.", "Without a U, r²SCAN can turn an insulating oxide or halide with moments into a metal.", "r²SCAN can give a metal moments that are too large, or that the real one lacks, and can choose the wrong order."], "caution": "Some of these results are doubtful; see the notes after them.", "values": {"has_imaginary_modes": false, "highest_frequency_cm-1": 671, "optical_frequencies_at_gamma_cm-1": [154, 159, 178, 178, 188, 188, 231, 231, 241, 266, 277, 287, 290, 316, 320, 324, 336, 364, 373, 396, 407, 412, 416, 442, 449, 455, 468, 470, 484, 492, 505, 507, 509, 511, 569, 582, 625, 629, 671], "frequencies_at_zone_boundary_cm-1": {"q = (1/2, 0, 1/2)": [81, 99, 126, 127, 167, 167, 194, 203, 220, 236, 244, 256, 275, 286, 298, 310, 323, 325, 343, 353, 357, 381, 384, 395, 401, 411, 421, 435, 438, 457, 463, 472, 478, 489, 503, 509, 529, 561, 565, 621, 627, 668], "q = (0, 0, 3/2)": [81, 94, 132, 139, 157, 175, 196, 203, 211, 231, 231, 274, 275, 292, 297, 306, 320, 331, 338, 345, 351, 372, 401, 407, 413, 421, 424, 429, 439, 454, 459, 469, 484, 485, 499, 504, 515, 564, 581, 622, 627, 665], "q = (0, 1/2, 1)": [106, 119, 132, 132, 174, 188, 197, 217, 219, 228, 235, 240, 278, 280, 295, 307, 307, 311, 347, 353, 361, 377, 392, 397, 413, 419, 431, 438, 443, 461, 468, 471, 474, 487, 495, 495, 513, 556, 559, 621, 621, 666]}, "dispersion_cm-1": {"(ζ, 0, 0)": {"ζ = 0": [0, 0, 0, 154, 159, 178, 178, 188, 189, 231, 231, 241, 266, 277, 287, 290, 316, 320, 324, 336, 364, 373, 396, 407, 412, 416, 442, 449, 455, 468, 470, 484, 492, 505, 507, 509, 511, 569, 582, 625, 629, 671], "ζ = 3/4*": [84, 105, 135, 145, 158, 178, 185, 196, 207, 221, 239, 258, 286, 295, 297, 306, 310, 328, 339, 352, 362, 369, 392, 406, 408, 414, 427, 436, 441, 458, 464, 475, 482, 487, 494, 501, 514, 563, 576, 623, 628, 665], "ζ = 3/2": [110, 131, 137, 145, 159, 187, 201, 211, 218, 221, 239, 247, 271, 282, 288, 300, 306, 321, 346, 356, 361, 388, 396, 398, 407, 420, 425, 437, 445, 452, 463, 470, 478, 481, 490, 496, 517, 560, 569, 622, 627, 663]}, "(ζ, ζ, 0)": {"ζ = 0": [0, 0, 0, 154, 159, 178, 178, 188, 189, 231, 231, 241, 266, 277, 287, 290, 316, 320, 324, 336, 364, 373, 396, 407, 412, 416, 442, 449, 455, 468, 470, 484, 492, 505, 507, 509, 511, 569, 582, 625, 629, 671], "ζ = 1/3*": [91, 128, 131, 154, 169, 175, 179, 199, 215, 227, 248, 266, 268, 301, 306, 310, 313, 317, 347, 350, 358, 372, 382, 398, 407, 416, 426, 430, 444, 455, 466, 470, 481, 487, 497, 503, 512, 561, 565, 622, 627, 665], "ζ = 1/2": [106, 119, 132, 132, 174, 188, 197, 217, 219, 228, 235, 240, 278, 280, 295, 307, 307, 311, 347, 353, 361, 377, 392, 397, 413, 419, 431, 438, 443, 461, 468, 471, 474, 487, 495, 495, 513, 556, 559, 621, 621, 666]}, "(0, 0, ζ)": {"ζ = 0": [0, 0, 0, 154, 159, 178, 178, 188, 189, 231, 231, 241, 266, 277, 287, 290, 316, 320, 324, 336, 364, 373, 396, 407, 412, 416, 442, 449, 455, 468, 470, 484, 492, 505, 507, 509, 511, 569, 582, 625, 629, 671], "ζ = 3/4*": [50, 57, 118, 150, 152, 171, 178, 197, 201, 225, 230, 255, 276, 282, 292, 297, 320, 323, 335, 347, 374, 375, 383, 401, 409, 410, 441, 441, 447, 463, 466, 480, 491, 496, 500, 505, 510, 567, 582, 624, 628, 668], "ζ = 3/2": [81, 94, 132, 139, 157, 175, 196, 203, 211, 231, 231, 274, 275, 292, 297, 306, 320, 331, 338, 345, 351, 372, 401, 407, 413, 421, 424, 429, 439, 454, 459, 469, 484, 485, 499, 504, 515, 564, 581, 622, 627, 665]}}, "density_of_states": {"bin_width_cm-1": 40, "percent_of_modes": [0, 1, 3, 6, 8, 7, 6, 10, 8, 7, 11, 10, 11, 1, 4, 5, 2]}, "mean_frequency_cm-1": 362, "mean_frequency_by_element_cm-1": {"Cu": 243, "Mg": 352, "O": 424}, "debye_temperature_of_the_mean_frequency_K": 694, "widest_gap_cm-1": 39, "branch_groups": [{"branches": 37, "range_cm-1": [0, 529], "kinetic_energy_percent": {"O": 53, "Cu": 32, "Mg": 15}}, {"branches": 2, "range_cm-1": [556, 582], "kinetic_energy_percent": {"O": 90}}, {"branches": 2, "range_cm-1": [621, 630], "kinetic_energy_percent": {"O": 80, "Mg": 16}}, {"branches": 1, "range_cm-1": [662, 671], "kinetic_energy_percent": {"O": 86, "Mg": 13}}], "zero_point_energy_meV_per_atom": 67.3, "vibrational_free_energy_meV_per_atom": {"50 K": 67, "100 K": 66, "200 K": 60, "298 K": 46, "600 K": -33, "1000 K": -193}, "vibrational_entropy_J_per_K_mol_atoms": {"50 K": 0.6, "100 K": 3.1, "200 K": 10.2, "298 K": 17.0, "600 K": 32.1, "1000 K": 44.2}, "isochoric_heat_capacity_J_per_K_mol_atoms": {"50 K": 1.6, "100 K": 6.2, "200 K": 14.7, "298 K": 19.1, "600 K": 23.2, "1000 K": 24.3}, "isochoric_specific_heat_at_298_K_J_per_g_K": 0.621, "mean_on_site_force_constant_N_per_m": {"Cu": 271, "Mg": 203, "O": 185}, "rms_displacement_along_one_axis_at_298_K_Å": {"Cu": 0.068, "Mg": 0.075, "O": 0.078}, "rms_displacement_along_one_axis_at_0_K_Å": {"Cu": 0.037, "Mg": 0.049, "O": 0.054}, "rms_displacement_by_axis_at_298_K_Å": {"Cu": {"c": 0.071, "perpendicular to c": 0.066}, "Mg": {"c": 0.073, "perpendicular to c": 0.075}, "O": {"c": 0.078, "perpendicular to c": 0.078}}}, "structure": {"cell": {"a": 5.854, "c": 14.271}, "sites": [["Cu", "3a", 0, 0, 0], ["Cu", "9b", 0.165, 0.835, 0.4535], ["Mg", "3a", 0, 0, 0.2377], ["Mg", "3a", 0, 0, 0.6191], ["O", "3a", 0, 0, 0.3781], ["O", "3a", 0, 0, 0.864], ["O", "9b", 0.1559, 0.8441, 0.7108], ["O", "9b", 0.181, 0.819, 0.1957]], "relaxed_in": "r²SCAN", "starting_structure": "a calculated one from the Materials Project"}, "ground_state": {"method": "r²SCAN", "program": "dft", "energy_above_hull_meV_per_atom": 74, "magnetic_order": "antiferromagnetic"}, "notes_on_the_results": {"notes": ["The zone's boundary is listed only where a wave doubles the cell. The softest mode there has 55% of its kinetic energy on Cu, 33% on O and 13% on Mg, and moves the atoms mostly perpendicular to c.", "It's calculated as a metal, without LO–TO splitting, so if the real crystal has a gap, the top of each band of modes may be too low.", "The forces are those of its calculated antiferromagnetic order at 0 K.", "The remaining notes are on the crystal's structure and ground state.", "Another structure of this formula, one from the Materials Project in space group I4_1/a, lies 62 meV per atom below the crystal.", "In its magnetic order, a distortion strains the crystal by up to 1.5% and shifts atoms by up to 0.05 Å, which is averaged out in the structure that is given."]}, "run_times": {"this_property": ["r²SCAN single point, 210 runs (spin-polarised): from 30 s (28 atoms, 192 k-points) to 5.1 min (56 atoms, 96 k-points) on 16 vCPUs, summing to 5.6 h.", "phonopy, phonon spectrum and thermal properties from given force constants (14 atoms): 3 s on 4 vCPUs (AMD EPYC).", "phonopy, phonon density of states from given force constants (14 atoms): 2 s on 4 vCPUs (AMD EPYC).", "phonopy, phonon dispersion from given force constants (14 atoms): 2 s on 4 vCPUs (AMD EPYC).", "Together these used 90 vCPU-hours."]}}